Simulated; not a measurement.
{"formula": "Sr2Zn3AlSn4", "space_group": "P-4m2", "property": "Mössbauer parameters", "of": {"nucleus": "119Sn"}, "method": {"name": "r²SCAN", "program": "dft", "known_error": "In our tests its isomer shifts missed 27 measured ones by 0.12 mm/s on average, and its splittings were typically a quarter off, and too large for tin(II)."}, "notes": ["The parameters are for atoms at rest. Velocities are for the γ ray of 23.87 keV. The splitting has the sign of eQVzz, for the excited level's tabulated quadrupole moment Q of −132 mb (Stone, IAEA, INDC(NDS)-0833, 2021). A site's number counts its element's sites in the structure's order.", "The isomer shift is against CaSnO₃ or SnO₂, from the density at the nucleus by a straight line that is fitted to the measured shifts of 27 sites. How well it ranks similar crystals hasn't been tested.", "Spin–orbit coupling is left out, which can move the gradients at and beside Sn. In our tests it moved some heavy elements' by next to nothing, and Bi's in Bi₂Se₃ by over half."], "values": {"sites": {"Sn1": {"isomer_shift_mm_per_s": 2.26, "quadrupole_splitting_mm_per_s": 1.43, "Vzz_1e21_V_per_m2": -17.3, "asymmetry": 0, "Vzz_axis": "along c"}, "Sn2": {"isomer_shift_mm_per_s": 2.26, "quadrupole_splitting_mm_per_s": 1.47, "Vzz_1e21_V_per_m2": -17.7, "asymmetry": 0, "Vzz_axis": "along c"}, "Sn3": {"isomer_shift_mm_per_s": 1.73, "quadrupole_splitting_mm_per_s": -0.18, "Vzz_1e21_V_per_m2": 2.12, "asymmetry": 0.12, "Vzz_axis": "at right angles to c"}}, "mean_isomer_shift_mm_per_s": 2.0}, "structure": {"cell": {"a": 4.706, "c": 11.186}, "sites": [["Sr", "2g", 0, 0.5, 0.2505], ["Zn", "1a", 0, 0, 0], ["Zn", "2g", 0, 0.5, 0.6331], ["Al", "1b", 0.5, 0.5, 0], ["Sn", "1c", 0.5, 0.5, 0.5], ["Sn", "1d", 0, 0, 0.5], ["Sn", "2g", 0, 0.5, 0.8675]], "relaxed_in": "r²SCAN", "starting_structure": "a calculated one from the Alexandria database"}, "ground_state": {"method": "r²SCAN", "program": "dft", "energy_above_hull_meV_per_atom": 20, "magnetic_order": "none"}, "notes_on_the_results": {"notes": ["By Löwdin's projections, Sn1's valence shell holds 1.58 s and 3.15 p electrons, of which the p orbital along the axis of Vzz holds 1.25 electrons, and the two across it 0.95 each on average; Sn2's valence shell holds 1.59 s and 3.15 p electrons, of which the p orbital along the axis of Vzz holds 1.25 electrons, and the two across it 0.95 each on average; Sn3's valence shell holds 1.36 s and 3.44 p electrons, of which the p orbital along the axis of Vzz holds 1.01 electrons, and the two across it 1.22 each on average. These counts move charge from anions to cations, so they compare only between sites with like neighbours, and to about 0.03 electron. In our tests such counts followed large changes of a gradient, but not always those of about 10%. In a few test crystals an s electron was worth about +3.6 mm/s of shift, and a p electron −0.4."]}, "run_times": {"this_property": ["r²SCAN single point with electric field gradients, 2 runs (10 atoms): 10 s (768 k-points) and 29 s (1,620 k-points) on 16 vCPUs (AMD EPYC).", "r²SCAN single point (10 atoms, 384 k-points): 38 s on 4 vCPUs (AMD EPYC).", "Together these used 13 vCPU-minutes."]}}